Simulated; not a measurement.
{"formula": "Ca2GaSn", "space_group": "P2_1/m", "property": "optical response and colour of a metal", "method": {"name": "r²SCAN", "program": "dft", "known_error": "In our tests on 21 metals, its reflectance near 633 nm missed the measured one by 4 percentage points in the median, but by 19 to 28 in copper, TiN and AuAl₂, and in an earlier test by 38 in VN."}, "notes": ["The spectrum is that of independent particles, without local fields or spin–orbit coupling. The free electrons' damping isn't calculated, but taken as 0.1 eV. The transitions between bands are smeared by 0.1 eV, and their lifetimes, which would smooth peaks and dips, are left out.", "A reflectance is a flat surface's at normal incidence, and the colour is that of its mirror reflection in daylight. They and ε are means over polarisations. The film is free-standing and has that mean ε, and the sunlight is AM1.5G. The sphere is far smaller than the wavelength, and a value for a range is a mean over photon energy.", "The lowest plasmon is taken as the first energy at which ε₁ rises through zero with an ε₂ under 2, or under 5 if that zero is sharp. The strongest peak of energy loss can lie far higher. Over 8 eV ε₁ often grazes zero, so the plasmon can be many eV wide, and another zero could have counted. Its energy hasn't been tested against measurement."], "caution": "The crystal's structure or ground state is in some doubt; see the notes after the results.", "values": {"unscreened_plasma_energy_of_free_electrons_eV": 2.67, "least_unscreened_plasma_energy_over_polarisations_eV": 1.5, "polarisation_of_plasmon_and_onset": "in the direction in which the crystal conducts best", "lowest_plasmon_eV": 12.4, "interband_onset_eV": null, "reflectance_percent": {"450 nm": 45, "550 nm": 45, "633 nm": 48, "650 nm": 47}, "permittivity_at_633_nm": {"ε1": 7.0, "ε2": 20}, "interband_ε2": {"0.5 eV": 3.4, "0.75 eV": 4.4, "1 eV": 7.2, "1.25 eV": 12, "1.5 eV": 14, "2 eV": 20, "3 eV": 14, "5 eV": 6.4}, "colour_CIELAB": {"L*": 74, "a*": 1, "b*": 1, "C*": 1}, "sunlight_absorbed_by_an_opaque_piece_percent": 55, "daylight_through_a_10_nm_film_percent": 26, "width_of_hyperbolic_range_eV": 0.31, "absorption_of_a_small_sphere_in_water_um2_per_um3": {"400 to 700 nm": 14, "700 to 1350 nm": 5.3}, "mean_interband_ε2_from_800_to_2500_nm": 8.3}, "structure": {"cell": {"a": 6.132, "b": 4.336, "c": 8.923, "beta": 107.41}, "sites": [["Ca", "2e", 0.2023, 0.25, 0.4263], ["Ca", "2e", 0.7162, 0.25, 0.9342], ["Ga", "2e", 0.1347, 0.25, 0.789], ["Sn", "2e", 0.64, 0.25, 0.2854]], "relaxed_in": "r²SCAN", "starting_structure": "a calculated one from the Alexandria database"}, "ground_state": {"method": "r²SCAN", "program": "dft", "energy_above_hull_meV_per_atom": 23, "magnetic_order": "none"}, "notes_on_the_results": {"notes": ["The free electrons' plasma energy is 2.67 eV (3.7 at 39° from c, 2.4 along b and 1.5 at 22° from a). The plasmon is given for light polarised in the direction in which the crystal conducts best. That polarisation's ε₁ first rises through zero at 1.02 eV, but with an ε₂ of 9.7 that is too damped to count as a plasmon. The lowest zero that is sharp, or has little loss, is the plasmon at 12.40 eV.", "Up to 8 eV, the mean ε₂ of the transitions between bands has a local peak of 20 at 1.9 eV. For light polarised in the direction in which the crystal conducts best, the ε₂ of the transitions between bands is already over 1 at 0.3 eV, the lowest energy that is looked at, so no onset is given. A clear window, in which it stays under 1 just above the plasmon, is looked for only where the plasmon lies under 5 eV.", "At 633 nm, by axis, ε is 3.5 + 9.1i at 37° from c, 3.9 + 33i along b and 14 + 20i at 19° from a. Depending on the polarisation, the reflectance runs from 35 to 60%, a contrast of 25 points.", "The absorption of a small sphere of it in water has no strong, clear peak between 0.5 and 5 eV, but rises to 71 μm² per μm³ by 5 eV. The sphere's plasmon needs ε₁ near −3.5 and a small ε₂.", "From 0.46 eV to 0.77 eV the crystal is hyperbolic: ε₁ is negative for one polarisation and positive for another, and in both larger in size than ε₂. The loss matters least at 0.63 eV, where ε is −20 + 8.9i at 40° from c and 10 + 4.6i along b. Its lower end is set by the positive ε₁, and just beyond it ε is 7.8 + 8.2i at 22° from a. Its upper end is set by the negative ε₁, and just beyond it ε is −7.1 + 7.8i at 40° from c.", "The remaining notes are on the crystal's structure and ground state.", "Another structure of this formula, one from the Materials Project in space group Amm2, lies 6 meV per atom below the crystal."]}, "run_times": {"this_property": ["r²SCAN single point with independent-particle optics (8 atoms, 270 k-points, 135-point k-mesh for the optics, 130 bands, k·p interpolation between the k-points): 1.9 min on 4 vCPUs (AMD EPYC)."]}}